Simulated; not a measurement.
{"formula": "C16H16", "space_group": "P-4n2", "property": "refractive index and optical absorption", "method": {"name": "r²SCAN+rVV10 by independent particles, moved to HSE06's gap, without excitons, local fields, phonons or spin–orbit coupling", "program": "dft", "known_error": "In our tests on three crystals of molecules or rare-gas atoms the refractive index was 6 to 9% too high, partly because their relaxed cells are denser than the measured ones."}, "notes": ["Local fields, which are strong in a molecule or a molecular ion, would lower the index most along its bonds, and can halve the birefringence.", "The onsets rest on HSE06's gap, which is too narrow in such crystals, and leave out excitons, which lower a real edge and so take back much of that error, or reverse it. In our two tests, that gap lay 0.3 and 0.4 eV above the measured edge of absorption.", "The remaining notes are on the crystal's structure and ground state.", "In a crystal of molecules, the gap in r²SCAN+rVV10 was typically 35 to 45% narrower than by G₀W₀ in our tests."], "caution": "The crystal's structure or ground state is in some doubt; see the notes after the results.", "values": {"refractive_index_at_long_wavelengths": 1.83, "electronic_permittivity": 3.34, "refractive_index_at_589_nm": 1.88, "refractive_index_at_589_nm_by_polarisation": {"across c": 1.79, "along c": 2.04}, "birefringence_at_long_wavelengths": 0.218, "birefringence_at_589_nm": 0.252, "abbe_number": 22, "onset_of_direct_absorption_at_1_per_μm_eV": 4.31, "onset_above_band_gap_eV": 0.11, "onset_of_direct_absorption_at_10_per_μm_eV": 4.58, "direct_absorption_at_589_nm_per_μm": 0, "efficiency_of_an_ideal_solar_cell_0.5_μm_thick_by_direct_absorption_percent": 0.0}, "structure": {"cell": {"a": 7.583, "c": 9.091}, "sites": [["C", "8i", 0.03, 0.2422, 0.1799], ["C", "8i", 0.0366, 0.247, 0.3326], ["C", "8i", 0.0606, 0.414, 0.9444], ["C", "8i", 0.124, 0.3643, 0.0954], ["H", "8i", 0.0167, 0.6941, 0.8982], ["H", "8i", 0.0602, 0.3292, 0.63], ["H", "8i", 0.053, 0.8352, 0.3958], ["H", "8i", 0.0647, 0.8437, 0.1261]], "relaxed_in": "r²SCAN+rVV10", "starting_structure": "a measured one from the Crystallography Open Database"}, "ground_state": {"method": "r²SCAN+rVV10", "program": "dft", "energy_above_hull_meV_per_atom": 155, "magnetic_order": "none"}, "notes_on_the_results": {"notes": ["Every transition is moved up by 0.74 eV, which makes the least direct gap 4.22 eV, as in HSE06. The band gap in HSE06 is 4.20 eV, and without phonons nothing is absorbed between the two.", "The transition across r²SCAN+rVV10's least direct gap, at A, is weak: its Kane energy 2|p|²/m is 0.13 eV, as a mean over polarisations (0.20 across c and 0.00 along c). That is summed over the 2 transitions within about 0.03 eV of the lowest. The first transition at that point whose mean Kane energy is 1 eV or more lies 1.11 eV higher.", "The polarisations' onsets lie close together: their spread, from where one reaches 1 per μm to where all do, is 0.03 eV.", "Up to 11 eV, the mean ε₂, smoothed by 0.1 eV, has peaks of 5.9 at 5.4 eV, 7.8 at 6.0 eV and 1.8 at 8.4 eV.", "The remaining notes are on the crystal's structure and ground state.", "Another structure of this formula, one from the Materials Project in space group P-3m1, whose strongest bonds, judged by their lengths, form layers, lies 116 meV per atom below the crystal."]}, "run_times": {"this_property": ["HSE06 single point with band energies (64 atoms, 18 k-points, bands at 4 k-points): 29 s on 16 vCPUs (Intel Xeon).", "r²SCAN+rVV10 single point with independent-particle optics (64 atoms, 36 k-points, 18-point k-mesh for the optics, 219 bands, k·p interpolation between the k-points): 44 s on 16 vCPUs (Intel Xeon).", "r²SCAN+rVV10 single point with independent-particle optics (64 atoms, 36 k-points, 1 k-point for the optics, 85 empty bands): 15 s on 16 vCPUs (Intel Xeon).", "Together these used 23 vCPU-minutes."]}}